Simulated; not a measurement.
{"material": "Pb(111) on LaAlO₃(10−14) (rhombohedral perovskite structure)", "family": "metal films on oxides and halides", "design": {"metal": "Pb(111)", "substrate": "LaAlO3(10-14)"}, "interface": "Pb(111) on LaAlO₃(10−14) (rhombohedral perovskite structure)", "metal_structure": "fcc", "model": "A clean film on a clean face, at 0 K. It is strained to a common cell with at least six of its atoms to a layer, and never to a smaller one or a multiple of that, even where the two lattices match, so it usually meets the face at many different sites. The work of adhesion is the work to part them, or twice the metal's surface energy if that is less. The contact angle follows from it by the Young–Dupré equation.", "method": "r²SCAN+rVV10 with PAW at 450 eV, in the DFT code. The learned potential PET-MAD searched for the face's reconstruction and the film's placing, and DFT relaxed the lowest that it found, with the ceramic's lower half held and the film's outer layers rigid. There is no dipole correction. Each material's crystal and surface energy, and an insulator's band edges, were calculated once beforehand, and aren't among this design's timed runs.", "check_against_measurements": {"summary": "The work of adhesion was compared with published wetting, mostly read at second hand (Harding 1970, Ogino 1973, Li 1992, Gladkikh 2015, and others). Nearly all is of liquid drops, whose works were divided by 0.78, the median ratio of the liquids' measured tensions to the calculated surface energies. On 46 pairs, changes were 0.73 J/m² off, against 0.84 for predicting none, but changes of substrate alone were no better than predicting none, and Fe, Co and Ni on silica came out about 1 J/m² too low. So the least change is supported only for a change of metal. A single contact angle, fitted to all pairs, does better, at 0.60. Pairs that reacted in the laboratory were left out, though some are allowed here, such as Ti on MgO. The angle was not scored, and the height and the barrier are unchecked. Three pairs that were found later, on Y₂O₃ and BaTiO₃, were missed by 0.4 to 0.6 J/m², and leave those figures nearly as they are. Only 16 of the listed crystals were compared, so the rest are unchecked, as are films of Sb, Bi and compounds.", "properties": {"work of adhesion": {"bar": "missed, with an error in a change of 0.73 J/m² where at most 0.45 was allowed, and 73% of signs right where 80% were needed", "least_change_taken_as_resolved": "0.8 J/m²"}}, "failed": {"a work of adhesion's change between two substrates": "an error in a change of 0.68 J/m², against a bar of 0.45 and 0.60 for predicting no change"}}, "work_of_adhesion_J_per_m2": 0.5, "work_to_part_J_per_m2": 0.5, "work_to_part_before_sides_relax_J_per_m2": 0.56, "work_to_part_by_PET_MAD_J_per_m2": 0.3, "given_back_as_sides_relax_J_per_m2": {"film": 0.03, "ceramic": 0.02}, "contact_angle_degrees": 86, "metal_surface_energy_J_per_m2": 0.47, "ceramic_surface_energy_mean_of_both_faces_J_per_m2": 1.85, "first_layer_above_highest_ceramic_atom_angstrom": 2.51, "first_layer_to_nearest_ceramic_atom": {"Pb–O": {"least_angstrom": 2.45, "mean_angstrom": 3.11, "film_atoms": 11, "film_atoms_near_the_least": 4, "near_means_within_angstrom": 0.35}, "Pb–La": {"least_angstrom": 3.67, "mean_angstrom": 3.96, "film_atoms": 11, "film_atoms_near_the_least": 7, "near_means_within_angstrom": 0.35}, "Pb–Al": {"least_angstrom": 3.68, "mean_angstrom": 4.09, "film_atoms": 11, "film_atoms_near_the_least": 6, "near_means_within_angstrom": 0.35}}, "in_the_top_angstrom_of_a_cell_of_the_bare_face": "4 O and 2 La", "area_angstrom2": 121.5, "film_principal_strains": [0.0524, -0.0126], "angle_as_laid_between_film_shortest_in_plane_bond_and_face_shortest_repeat_degrees": 11.4, "k_mesh": [3, 2, 1], "electron_barrier_with_HSE06_edges_eV": 1.42, "ceramic_HSE06_gap_on_its_mesh_eV": 5.29, "barrier_range_over_the_middle_atoms_eV": 0.25, "barrier_definition": "The bulk's HSE06 conduction edge, lined up on the electrostatic potential at the slab's middle atoms, less the slab's r²SCAN+rVV10 Fermi level. The range is the span of those atoms' line-ups. That span is between single sites of a thin, relaxed slab, and isn't the mean's error. In 173 test designs the innermost atoms alone moved the mean by at most about 0.25 eV.", "bulk_HSE06_and_r2SCAN_edges_seconds_on_16_CPUs": 36, "crystals": ["LaAlO₃ is indexed in R-3c, with a = 5.353 Å, c = 13.077 Å, as DFT relaxed it. It started from the Crystallography Open Database's entry 1521190, which PET-MAD relaxed first."], "structure_relaxed_by_PET_MAD": {"cell_angstrom": [[-9.266, 0.0, 0.0], [0.011, -13.109, 0.0], [0.0, 0.0, 32.222]], "elements": ["O", "O", "O", "O", "O", "O", "La", "La", "La", "Al", "Al", "Al", "Al", "Al", "Al", "La", "La", "La", "O", "O", "O", "O", "O", "O", "O", "O", "O", "O", "O", "O", "O", "O", "O", "O", "O", "O", "La", "La", "La", "La", "La", "La", "Al", "Al", "Al", "Al", "Al", "Al", "O", "O", "O", "O", "O", "O", "O", "O", "O", "O", "O", "O", "O", "O", "O", "O", "O", "O", "La", "La", "La", "La", "La", "La", "Al", "Al", "Al", "Al", "Al", "Al", "O", "O", "O", "O", "O", "O", "O", "O", "O", "O", "O", "O", "O", "O", "O", "O", "O", "O", "La", "La", "La", "Al", "Al", "Al", "La", "La", "La", "Al", "Al", "Al", "O", "O", "O", "O", "O", "O", "O", "O", "O", "O", "O", "O", "Pb", "Pb", "Pb", "Pb", "Pb", "Pb", "Pb", "Pb", "Pb", "Pb", "Pb", "Pb", "Pb", "Pb", "Pb", "Pb", "Pb", "Pb", "Pb", "Pb", "Pb", "Pb", "Pb", "Pb", "Pb", "Pb", "Pb", "Pb", "Pb", "Pb", "Pb", "Pb", "Pb", "Pb", "Pb", "Pb", "Pb", "Pb", "Pb", "Pb", "Pb", "Pb", "Pb", "Pb"], "positions_angstrom": [[-8.274, -7.912, 5.5], [-5.181, -12.282, 5.5], [-2.1, -3.542, 5.5], [-0.94, -11.727, 5.5], [-7.125, -2.988, 5.5], [-4.033, -7.357, 5.5], [0.005, -9.826, 6.442], [-6.18, -1.087, 6.442], [-3.088, -5.456, 6.442], [-0.106, -12.923, 6.59], [-6.291, -4.184, 6.59], [-3.198, -8.553, 6.59], [-6.032, -11.097, 6.59], [-2.95, -2.358, 6.59], [-9.124, -6.727, 6.59], [-6.166, -7.653, 6.442], [-3.074, -12.022, 6.442], [-9.259, -3.283, 6.442], [-1.509, -7.679, 6.476], [-7.683, -12.048, 6.476], [-4.602, -3.309, 6.476], [-4.646, -9.794, 6.476], [-1.564, -1.055, 6.476], [-7.738, -5.425, 6.476], [-7.026, -9.774, 7.612], [-3.945, -1.035, 7.612], [-0.852, -5.405, 7.612], [-5.375, -5.561, 7.612], [-2.282, -9.931, 7.612], [-8.467, -1.192, 7.612], [-8.512, -7.495, 8.087], [-5.419, -11.865, 8.087], [-2.338, -3.126, 8.087], [-0.627, -12.09, 8.087], [-6.812, -3.35, 8.087], [-3.719, -7.72, 8.087], [-4.611, -9.821, 9.212], [-1.53, -1.082, 9.212], [-7.704, -5.452, 9.212], [-7.697, -12.007, 9.212], [-4.616, -3.268, 9.212], [-1.523, -7.638, 9.212], [-7.697, -8.734, 9.183], [-4.604, -13.104, 9.183], [-1.523, -4.365, 9.183], [-1.524, -10.909, 9.183], [-7.71, -2.17, 9.183], [-4.617, -6.54, 9.183], [-6.096, -7.725, 9.175], [-3.004, -12.094, 9.175], [-9.189, -3.355, 9.175], [-0.04, -9.735, 9.175], [-6.226, -0.996, 9.175], [-3.133, -5.365, 9.175], [-5.511, -5.448, 10.459], [-2.418, -9.818, 10.459], [-8.604, -1.079, 10.459], [-6.965, -9.94, 10.459], [-3.884, -1.201, 10.459], [-0.791, -5.57, 10.459], [-8.339, -7.633, 10.608], [-5.246, -12.002, 10.608], [-2.165, -3.263, 10.608], [-0.699, -11.88, 10.608], [-6.884, -3.141, 10.608], [-3.792, -7.511, 10.608], [-9.228, -9.816, 11.828], [-6.149, -1.073, 11.828], [-3.07, -5.439, 11.826], [-6.15, -7.625, 11.827], [-3.05, -12.002, 11.825], [-9.239, -3.261, 11.823], [-9.228, -13.098, 11.877], [-6.15, -4.354, 11.883], [-3.053, -8.723, 11.873], [-6.149, -10.91, 11.879], [-3.065, -2.168, 11.885], [-9.236, -6.532, 11.877], [-1.444, -7.722, 11.907], [-7.627, -12.086, 11.906], [-4.545, -3.346, 11.911], [-4.659, -9.728, 11.912], [-1.578, -0.989, 11.908], [-7.758, -5.353, 11.909], [-7.038, -9.739, 13.003], [-3.953, -0.997, 13.004], [-0.876, -5.385, 13.007], [-5.35, -5.596, 12.986], [-2.25, -9.95, 13.004], [-8.431, -1.225, 12.988], [-0.62, -12.066, 13.478], [-6.8, -3.335, 13.493], [-3.708, -7.686, 13.463], [-8.48, -7.499, 13.48], [-5.394, -11.873, 13.465], [-2.317, -3.125, 13.479], [-4.6, -9.782, 14.571], [-1.496, -1.052, 14.622], [-7.676, -5.422, 14.646], [-7.584, -8.868, 14.478], [-4.503, -0.113, 14.461], [-1.421, -4.483, 14.457], [-7.672, -12.016, 14.632], [-4.588, -3.255, 14.651], [-1.48, -7.621, 14.578], [-1.602, -10.764, 14.47], [-7.796, -2.031, 14.46], [-4.704, -6.381, 14.462], [-6.097, -7.676, 14.57], [-3.013, -12.021, 14.575], [-9.198, -3.31, 14.557], [-9.255, -9.764, 14.576], [-6.166, -1.03, 14.571], [-3.092, -5.383, 14.568], [-5.556, -5.226, 15.584], [-2.456, -9.579, 15.595], [-8.625, -0.874, 15.591], [-6.745, -10.064, 15.596], [-3.686, -1.255, 15.631], [-0.64, -5.655, 15.627], [-8.442, -8.135, 18.187], [-14.351, -6.957, 18.12], [-10.828, -5.77, 17.946], [-9.411, -11.737, 18.134], [-6.029, -10.555, 18.011], [-11.839, -9.377, 18.0], [-10.043, -15.324, 18.165], [-6.788, -14.048, 18.063], [-12.694, -13.177, 17.92], [-7.533, -17.613, 18.313], [-13.434, -16.605, 18.339], [-10.472, -7.822, 20.951], [-7.105, -6.65, 20.903], [-13.002, -5.492, 20.901], [-11.356, -11.388, 20.891], [-7.976, -10.184, 20.855], [-13.874, -8.999, 20.934], [-12.121, -14.953, 20.88], [-8.773, -13.709, 20.816], [-14.658, -12.576, 20.889], [-9.638, -17.364, 20.917], [-6.242, -16.113, 20.939], [-12.608, -7.473, 23.862], [-9.24, -6.281, 23.862], [-5.871, -5.089, 23.862], [-13.448, -11.048, 23.862], [-10.079, -9.856, 23.862], [-6.711, -8.664, 23.862], [-14.287, -14.623, 23.862], [-10.919, -13.431, 23.862], [-7.55, -12.24, 23.862], [-11.758, -17.006, 23.862], [-8.389, -15.815, 23.862], [-8.677, -8.267, 26.722], [-14.574, -7.076, 26.722], [-11.206, -5.884, 26.722], [-9.516, -11.842, 26.722], [-6.147, -10.651, 26.722], [-12.045, -9.459, 26.722], [-10.355, -15.417, 26.722], [-6.987, -14.226, 26.722], [-12.885, -13.034, 26.722], [-7.826, -17.801, 26.722], [-13.724, -16.609, 26.722]]}, "structure_relaxed_by_DFT": {"cell_angstrom": [[-9.266, 0.0, 0.0], [0.011, -13.109, 0.0], [0.0, 0.0, 32.222]], "elements": ["O", "O", "O", "O", "O", "O", "La", "La", "La", "Al", "Al", "Al", "Al", "Al", "Al", "La", "La", "La", "O", "O", "O", "O", "O", "O", "O", "O", "O", "O", "O", "O", "O", "O", "O", "O", "O", "O", "La", "La", "La", "La", "La", "La", "Al", "Al", "Al", "Al", "Al", "Al", "O", "O", "O", "O", "O", "O", "O", "O", "O", "O", "O", "O", "O", "O", "O", "O", "O", "O", "La", "La", "La", "La", "La", "La", "Al", "Al", "Al", "Al", "Al", "Al", "O", "O", "O", "O", "O", "O", "O", "O", "O", "O", "O", "O", "O", "O", "O", "O", "O", "O", "La", "La", "La", "Al", "Al", "Al", "La", "La", "La", "Al", "Al", "Al", "O", "O", "O", "O", "O", "O", "O", "O", "O", "O", "O", "O", "Pb", "Pb", "Pb", "Pb", "Pb", "Pb", "Pb", "Pb", "Pb", "Pb", "Pb", "Pb", "Pb", "Pb", "Pb", "Pb", "Pb", "Pb", "Pb", "Pb", "Pb", "Pb", "Pb", "Pb", "Pb", "Pb", "Pb", "Pb", "Pb", "Pb", "Pb", "Pb", "Pb", "Pb", "Pb", "Pb", "Pb", "Pb", "Pb", "Pb", "Pb", "Pb", "Pb", "Pb"], "positions_angstrom": [[-8.274, -7.912, 5.5], [-5.181, -12.282, 5.5], [-2.1, -3.542, 5.5], [-0.94, -11.727, 5.5], [-7.125, -2.988, 5.5], [-4.033, -7.357, 5.5], [0.005, -9.826, 6.442], [-6.18, -1.087, 6.442], [-3.088, -5.456, 6.442], [-0.106, -12.923, 6.59], [-6.291, -4.184, 6.59], [-3.198, -8.553, 6.59], [-6.032, -11.097, 6.59], [-2.95, -2.358, 6.59], [-9.124, -6.727, 6.59], [-6.166, -7.653, 6.442], [-3.074, -12.022, 6.442], [-9.259, -3.283, 6.442], [-1.509, -7.679, 6.476], [-7.683, -12.048, 6.476], [-4.602, -3.309, 6.476], [-4.646, -9.794, 6.476], [-1.564, -1.055, 6.476], [-7.738, -5.425, 6.476], [-7.026, -9.774, 7.612], [-3.945, -1.035, 7.612], [-0.852, -5.405, 7.612], [-5.375, -5.561, 7.612], [-2.282, -9.931, 7.612], [-8.467, -1.192, 7.612], [-8.512, -7.495, 8.087], [-5.419, -11.865, 8.087], [-2.338, -3.126, 8.087], [-0.627, -12.09, 8.087], [-6.812, -3.35, 8.087], [-3.719, -7.72, 8.087], [-4.611, -9.821, 9.212], [-1.53, -1.082, 9.212], [-7.704, -5.452, 9.212], [-7.697, -12.007, 9.212], [-4.616, -3.268, 9.212], [-1.523, -7.638, 9.212], [-7.697, -8.734, 9.183], [-4.604, -13.104, 9.183], [-1.523, -4.365, 9.183], [-1.524, -10.909, 9.183], [-7.71, -2.17, 9.183], [-4.617, -6.54, 9.183], [-6.096, -7.725, 9.175], [-3.004, -12.094, 9.175], [-9.189, -3.355, 9.175], [-0.04, -9.735, 9.175], [-6.226, -0.996, 9.175], [-3.133, -5.365, 9.175], [-5.511, -5.448, 10.459], [-2.418, -9.818, 10.459], [-8.604, -1.079, 10.459], [-6.965, -9.94, 10.459], [-3.884, -1.201, 10.459], [-0.791, -5.57, 10.459], [-8.339, -7.633, 10.608], [-5.246, -12.002, 10.608], [-2.165, -3.263, 10.608], [-0.699, -11.88, 10.608], [-6.884, -3.141, 10.608], [-3.792, -7.511, 10.608], [-9.229, -9.817, 11.853], [-6.152, -1.075, 11.85], [-3.071, -5.441, 11.851], [-6.15, -7.628, 11.853], [-3.05, -12.002, 11.85], [-9.239, -3.263, 11.851], [-9.231, -13.093, 11.885], [-6.152, -4.352, 11.89], [-3.056, -8.72, 11.882], [-6.146, -10.909, 11.887], [-3.062, -2.166, 11.89], [-9.235, -6.534, 11.884], [-1.446, -7.718, 11.892], [-7.625, -12.085, 11.89], [-4.543, -3.346, 11.894], [-4.66, -9.726, 11.896], [-1.58, -0.985, 11.888], [-7.759, -5.352, 11.89], [-7.039, -9.724, 12.989], [-3.959, -0.985, 12.983], [-0.875, -5.368, 12.992], [-5.34, -5.601, 12.973], [-2.242, -9.953, 12.992], [-8.424, -1.227, 12.975], [-0.622, -12.067, 13.46], [-6.806, -3.33, 13.469], [-3.713, -7.689, 13.457], [-8.486, -7.495, 13.469], [-5.396, -11.871, 13.458], [-2.315, -3.121, 13.467], [-4.6, -9.793, 14.602], [-1.502, -1.053, 14.653], [-7.686, -5.429, 14.664], [-7.582, -8.87, 14.477], [-4.498, -0.122, 14.456], [-1.419, -4.487, 14.455], [-7.676, -12.014, 14.65], [-4.594, -3.248, 14.656], [-1.49, -7.619, 14.602], [-1.602, -10.759, 14.463], [-7.801, -2.021, 14.457], [-4.712, -6.374, 14.465], [-6.106, -7.666, 14.55], [-3.016, -12.017, 14.544], [-9.201, -3.303, 14.54], [-9.251, -9.768, 14.543], [-6.167, -1.033, 14.549], [-3.093, -5.384, 14.539], [-5.566, -5.203, 15.56], [-2.448, -9.579, 15.577], [-8.629, -0.858, 15.571], [-6.741, -10.066, 15.573], [-3.674, -1.268, 15.596], [-0.642, -5.664, 15.606], [-8.475, -8.133, 18.13], [-14.304, -7.023, 18.078], [-10.91, -5.768, 17.976], [-9.434, -11.771, 18.126], [-5.955, -10.605, 18.056], [-11.811, -9.372, 18.015], [-10.179, -15.404, 18.189], [-6.79, -14.103, 18.106], [-12.733, -13.029, 17.986], [-7.592, -17.632, 18.297], [-13.49, -16.584, 18.304], [-10.498, -7.757, 20.927], [-7.147, -6.667, 20.845], [-13.071, -5.517, 20.873], [-11.403, -11.41, 20.868], [-8.002, -10.178, 20.786], [-13.868, -8.986, 20.909], [-12.2, -14.944, 20.841], [-8.832, -13.705, 20.782], [-14.724, -12.548, 20.889], [-9.711, -17.322, 20.901], [-6.313, -16.105, 20.908], [-12.568, -7.486, 23.718], [-9.2, -6.294, 23.718], [-5.831, -5.102, 23.718], [-13.408, -11.061, 23.718], [-10.039, -9.869, 23.718], [-6.671, -8.677, 23.718], [-14.247, -14.636, 23.718], [-10.879, -13.444, 23.718], [-7.51, -12.252, 23.718], [-11.718, -17.019, 23.718], [-8.349, -15.828, 23.718], [-8.637, -8.28, 26.579], [-14.534, -7.088, 26.579], [-11.166, -5.897, 26.579], [-9.476, -11.855, 26.579], [-6.107, -10.664, 26.579], [-12.005, -9.472, 26.579], [-10.315, -15.43, 26.579], [-6.947, -14.239, 26.579], [-12.845, -13.047, 26.579], [-7.786, -17.814, 26.579], [-13.684, -16.622, 26.579]]}, "run_times": ["search of a film's placings with PET-MAD (164 atoms): 91 s on 16 vCPUs (Intel Xeon).", "r²SCAN+rVV10 relaxation of a slab, 5 runs (44 to 164 atoms): 33 to 456 s each on 16 vCPUs (AMD EPYC).", "r²SCAN+rVV10 levels of a slab (164 atoms): 104 s on 16 vCPUs (AMD EPYC)."]}